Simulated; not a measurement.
{"formula": "ScPt2Si", "space_group": "Cmcm", "property": "relaxed structure and formation energy", "method": {"name": "r²SCAN", "program": "our DFT code", "known_error": "On alloys and other crystals with few anions or none in our tests, it missed measured formation enthalpies by 0.05 eV per atom and volumes by 1.5% on average."}, "notes": ["A learned potential took the relaxation's first steps, and DFT finished it. No distortion of lower symmetry was looked for, except any that an order of spins or orbitals brings, so the crystal may be unstable against one.", "The values with spin–orbit coupling rest on a further run, with no atom moved. All the others leave it out. In our tests on six compounds, our DFT code and VASP differed by 0.01 eV per atom on average in the coupling's effect on the formation energy.", "The hull is built from a list of measured and predicted phases of these elements, in the same method. Most of those were relaxed by a learned potential and then loosely by DFT, which in a few left the potential's cell as it was.", "In our tests the cohesive energies of 22 transition metals missed by 0.4 eV per atom on average, and a compound carries its elements' errors in proportion.", "The states at the Fermi level are averaged over about 0.1 eV.", "The formation energy is relative to hcp Sc (ferromagnetic in r²SCAN, unlike the real metal; the moments lower it by about 40 meV per atom), fcc Pt and diamond Si."], "values": {"formation_energy_eV_per_atom": -1.214, "energy_above_hull_meV_per_atom": 0, "cohesive_energy_eV_per_atom": 6.23, "band_gap_eV": 0.0, "states_at_fermi_level_per_eV_per_atom": 0.25, "unenhanced_sommerfeld_coefficient_mJ_per_K2_per_mol_of_atoms": 0.58, "density_g_per_cm3": 12.11, "volume_Å3_per_atom": 15.87, "magnetic_order": "none", "formation_energy_with_spin_orbit_eV_per_atom": -1.192, "band_gap_with_spin_orbit_eV": 0.0, "states_at_fermi_level_with_spin_orbit_per_eV_per_atom": 0.25, "dimensions_of_bonding": 3, "is_polar": false, "nearest_neighbours_Å": {"Pt–Si": 2.43, "Sc–Si": 2.77}, "neighbours": {"Sc": "3 Si (1 at 2.77 and 2 at 2.84 Å), 8 Pt (4 at 2.92 and 4 at 2.97 Å) and 4 Sc (2 at 3.62 and 2 at 3.70 Å) [2 more Pt at 3.38 Å]", "Pt": "3 Si (1 at 2.43 and 2 at 2.50 Å), 4 Pt (2 at 2.82 and 2 at 2.94 Å) and 4 Sc (2 at 2.92 and 2 at 2.97 Å)", "Si": "6 Pt (2 at 2.43 and 4 at 2.50 Å) and 3 Sc (1 at 2.77 and 2 at 2.84 Å)"}, "shortest_distances_of_other_pairs_Å": {"Si–Si": 3.7}, "lowest_mixture_of_other_formulas": [{"formula": "Sc2Pt3Si2", "space_group": "Pbam", "share_of_atoms": 0.75, "formation_energy_eV_per_atom": -1.274, "structure_is_from": "the Materials Project"}, {"formula": "ScPt5Si", "space_group": "P4/mmm", "share_of_atoms": 0.25, "formation_energy_eV_per_atom": -1.018, "structure_is_from": "Alexandria"}], "energy_above_that_mixture_meV_per_atom": -4}, "structure": {"cell": {"a": 3.705, "b": 9.835, "c": 6.971}, "sites": [["Sc", "4c", 0, 0.049, 0.25], ["Pt", "8f", 0, 0.361, 0.0481], ["Si", "4c", 0, 0.7676, 0.25]], "relaxed_in": "r²SCAN", "before_relaxation": {"source": "a calculated one from the Materials Project", "space_group": "Cmcm", "cell": {"a": 3.721, "b": 9.823, "c": 6.968}, "sites": [["Sc", "4c", 0, 0.0498, 0.25], ["Pt", "8f", 0, 0.3608, 0.048], ["Si", "4c", 0, 0.7677, 0.25]]}}, "notes_on_the_results": {"notes": ["Another structure of this formula, one built by analogy with a form of LuPt₂Si, in space group Pnma, lies 15 meV per atom above the crystal.", "The relaxed crystal is itself among the listed phases, one from the Materials Project, and the Materials Project or the COD lists a sample in its space group.", "No lower state came from starting with parallel spins."]}, "run_times": {"relaxation_and_ground_state": ["Our DFT code, r²SCAN single point, 5 runs (8 atoms): from 3 s (240 k-points, light settings) to 17 s (240 k-points, spin-polarised, light settings) on 4 vCPUs (AMD EPYC), summing to 57 s.", "Our DFT code, r²SCAN relaxation (8 atoms, 288 k-points, 7 steps): 31 s on 16 vCPUs (AMD EPYC).", "Our DFT code, r²SCAN single point with band energies (8 atoms, 384 k-points, bands at 295 k-points): 6 s on 16 vCPUs (AMD EPYC).", "Our DFT code, r²SCAN single point with density of states (8 atoms, 144 k-points, 1,152-point k-mesh for the density of states): 25 s on 4 vCPUs (Intel Xeon).", "Our DFT code, r²SCAN+SOC single point with density of states (8 atoms, 144 k-points, 1,152-point k-mesh for the density of states): 32 s on 16 vCPUs (AMD EPYC).", "Together these used 24 vCPU-minutes."]}}